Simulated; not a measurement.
{"formula": "Ba2PdNbO6", "space_group": "Fm-3m", "property": "magnetic ground state among collinear orders", "method": {"name": "r²SCAN", "program": "dft", "known_error": "On oxides and halides that come out as metals without a U in our tests, it told rightly whether a magnet has a net moment or is an antiferromagnet in 25 of 44, and gave moments to 32 of 38 that have no magnetic order. Its competing phases and elements may have used any of our builds. Put on one zero, their energies agreed within 0.13 meV per atom in nine of ten, but about one magnetic run in fifty ended in another state."}, "notes": ["The moments are spins alone, and a site's is that within a sphere whose radius is about 0.4 of its atom's shortest bond.", "Without a U, r²SCAN can turn an insulating oxide or halide with moments into a metal.", "r²SCAN can give a metal moments that are too large, or that the real one lacks, and can choose the wrong order."], "caution": "Some of these results are doubtful; see the notes after them.", "structure": {"cell": {"a": 8.189}, "sites": [["Ba", "8c", 0.25, 0.25, 0.25], ["Pd", "4a", 0, 0, 0], ["Nb", "4b", 0.5, 0.5, 0.5], ["O", "24e", 0.2576, 0, 0]], "relaxed_in": "r²SCAN", "starting_structure": "a calculated one from the Alexandria database"}, "values": {"magnetic_order": "antiferromagnetic", "kind_of_order_is_decided_in_this_method": true, "net_moment_μB_per_formula_unit": 0.0, "site_moments_μB": {"Pd": [0.65, -0.65], "O": [0.03, -0.03]}, "list_of_orders": [{"order": "the ground state's order (spins opposed in 2/3 of the Pd–Pd pairs at 5.79 Å)", "energy_meV_per_magnetic_atom": -15.0}, {"order": "parallel spins", "energy_meV_per_magnetic_atom": 0}, {"order": "spins opposed in half of the Pd–Pd pairs at 5.79 Å (0.3 μB on Pd)", "energy_meV_per_magnetic_atom": 81}, {"order": "no moments", "energy_meV_per_magnetic_atom": 84}]}, "ground_state": {"method": "r²SCAN", "program": "dft", "energy_above_hull_meV_per_atom": 45}, "notes_on_the_results": {"notes": ["By their coarse meshes of k-points, the list's energies can be several meV off.", "Spins are opposed in 2/3 of the Pd–Pd pairs at 5.79 Å and in none at 8.19 Å. The spins form alternating (100) layers, 4.1 Å apart.", "This is the lowest state found from six collinear starts. The list's distances and energies, per Pd, are from rougher runs with fewer k-points, on the structure relaxed from parallel spins. With the full k-points, and relaxed only where that promised a gain, this state lies 11.8 meV per Pd below parallel spins. Relaxing this order promised next to no gain, so its structure is the one to which the parallel start relaxed.", "The Pd ions lie on a symmetry axis and, by a rough count from the net moment, may have their d level partly filled, and no run started from a Jahn–Teller distortion that alternates from ion to ion. So r²SCAN could have missed a gap that needs such a distortion, or an order of the orbitals or charges."]}}